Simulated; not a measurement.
{"formula": "C18H20Ag2N8", "space_group": "P-1", "property": "orbital make-up of the electronic states", "method": {"name": "r²SCAN+rVV10, with Löwdin's projections of the states", "program": "our DFT code", "known_error": "In our tests on 61 crystals, our DFT code and VASP agreed within 0.05 eV on a centre and 1 point on a share nine times in ten, but another choice of orbitals often changes a share by 10 to 60% of itself, and typically moves a centre by 0.1 eV, or by 0.3 for an early metal's d and 0.7 for a metal's p."}, "notes": ["Our DFT code projects the states on free atoms' orbitals, made orthogonal by Löwdin's method, and our own script averages over energy, so counts and shares are approximate.", "A shell's centre is the mean energy of the middle 80% of its filled states, over all its element's atoms, and its marks are the means around their 10% and 90% points. Its count includes its share of the bonds, so a formally empty shell has one too.", "What a shell has below the lowest energy that is counted, as in the 2s bands of N, O and F, is left out, so its count can be short.", "Energies are from the valence-band top, and states are counted down to −12 eV. A shell may have gaps between its marks, so its centre is a mean and needn't be a level. Weight in a distant band can pull a mark far out, and the centre too.", "The shares of the highest filled and the lowest empty state are means over any states that are degenerate with them. Those within 0.3 eV can differ, since a flatter band nearby can outweigh that state.", "The rest of the states lies in shells that aren't named, such as most elements' outer s, or in no orbital, as between the atoms. Most metals' empty p shells aren't projected on, so their neighbours' counts and shares take in part of that weight.", "The remaining notes are on the crystal's structure and ground state.", "In a crystal of molecules, the gap in r²SCAN+rVV10 was typically 35 to 45% narrower than by G₀W₀ in our tests."], "caution": "The crystal's structure or ground state is in some doubt; see the notes after the results.", "values": {"filled_shells": {"Ag 4d": {"electrons_per_atom": 9.7, "centre_eV": -2.59, "lower_mark_eV": -4.5, "upper_mark_eV": -1.3}, "C 2p": {"electrons_per_atom": 2.7, "centre_eV": -4.63, "lower_mark_eV": -8.5, "upper_mark_eV": -1.7}, "N 2p": {"electrons_per_atom": 3.6, "centre_eV": -3.87, "lower_mark_eV": -8.7, "upper_mark_eV": -1.1}, "H 1s": {"electrons_per_atom": 0.6, "centre_eV": -5.68, "lower_mark_eV": -9.6, "upper_mark_eV": -2.6}}, "shares_within_0.3_eV_of_the_valence_band_top_percent": {"Ag 4d": 41, "C 2p": 15, "N 2p": 11, "H 1s": 1, "the rest": 33}, "shares_within_0.3_eV_of_the_conduction_band_bottom_percent": {"C 2p": 71, "N 2p": 21, "H 1s": 3, "the rest": 5}, "shares_of_the_highest_filled_state_percent": {"Ag 4d": 41, "C 2p": 15, "N 2p": 11, "H 1s": 1, "the rest": 33}, "shares_of_the_lowest_empty_state_percent": {"C 2p": 71, "N 2p": 20, "H 1s": 4, "the rest": 4}}, "structure": {"cell": {"a": 6.706, "b": 6.786, "c": 10.917, "alpha": 93.57, "beta": 96.48, "gamma": 70.72}, "sites": [["Ag", "2i", 0.2819, 0.0482, 0.4212], ["C", "2i", 0.0451, 0.6424, 0.0873], ["C", "2i", 0.1006, 0.2004, 0.5583], ["C", "2i", 0.146, 0.3013, 0.9862], ["C", "2i", 0.1918, 0.4432, 0.0737], ["C", "2i", 0.2283, 0.8068, 0.8244], ["C", "2i", 0.2163, 0.6345, 0.7311], ["C", "2i", 0.3928, 0.9304, 0.2563], ["C", "2i", 0.3958, 0.3822, 0.151], ["C", "2i", 0.5991, 0.4164, 0.3468], ["N", "2i", -0.0326, 0.2916, 0.6199], ["N", "2i", 0.4013, 0.4455, 0.2675], ["N", "2i", 0.4284, 0.8698, 0.1565], ["N", "2i", 0.4323, 0.7357, 0.8986], ["H", "2i", 0.0827, 0.7532, 0.1536], ["H", "2i", 0.1034, 0.8427, 0.8862], ["H", "2i", 0.0677, 0.6824, 0.6715], ["H", "2i", 0.262, 0.5361, 0.3018], ["H", "2i", 0.2591, 0.1461, 0.9778], ["H", "2i", 0.2148, 0.9498, 0.7777], ["H", "2i", 0.2235, 0.4954, 0.7788], ["H", "2i", 0.4425, 0.7746, 0.9911], ["H", "2i", 0.5829, 0.5611, 0.4007], ["H", "2i", 0.622, 0.2911, 0.4112]], "relaxed_in": "r²SCAN+rVV10", "starting_structure": "a measured one from the Crystallography Open Database"}, "ground_state": {"method": "r²SCAN+rVV10", "program": "our DFT code", "energy_above_hull_meV_per_atom": 216, "magnetic_order": "none"}, "notes_on_the_results": {"notes": ["The remaining notes are on the crystal's structure and ground state.", "The crystal's relaxation moved far from the starting structure.", "Its volume ends 10% smaller and its cell's b ends 7% shorter than in the measured structure from which it began. The calculation leaves out thermal and zero-point expansion."]}, "run_times": {"this_property": ["Our DFT code, r²SCAN+rVV10 single point with density of states (48 atoms, 48 k-points, 405-point k-mesh for the density of states): 84 s on 16 vCPUs (AMD EPYC)."]}}